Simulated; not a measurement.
{"formula": "La4GeSbN", "space_group": "Cmcm", "property": "plasma frequency and Fermi velocity", "method": {"name": "r²SCAN+rVV10", "program": "The DFT code and BoltzTraP2 26.3.1", "known_error": "In our tests on 28 metals, its plasma frequencies missed the measured ones by 13% in the median and were mostly too high, most of all in the magnets Fe and FeSn, at 1.7 and 2.6 times the measured."}, "notes": ["BoltzTraP2 interpolated the bands from 240 irreducible k-points. The sums over the Fermi surface are at 300 K, without spin–orbit coupling. The plasma frequency is Drude's, unscreened. All electrons are taken to have one mean free path λ, which isn't calculated. Correlations that make electrons heavier are left out.", "These are the figures of the magnetic order that is given, and can change much with that order.", "The remaining notes are on the crystal's structure and ground state.", "r²SCAN+rVV10 can give a metal moments that are too large, or that the real one lacks, and can choose the wrong order."], "caution": "The crystal's structure or ground state is in some doubt; see the notes after the results.", "values": {"plasma_frequency_eV": 2.26, "rms_fermi_velocity_1e5_m_per_s": 3.25, "resistivity_times_mean_free_path_1e-16_ohm_m2": 34.0, "lowest_plasma_frequency_eV": 1.54, "highest_plasma_frequency_eV": 2.58, "resistivity_times_mean_free_path_along_best_axis_1e-16_ohm_m2": 26.6, "resistivity_times_mean_free_path_along_worst_axis_1e-16_ohm_m2": 64.7, "spin_polarisation_of_current_percent": 9}, "structure": {"cell": {"a": 6.864, "b": 16.77, "c": 6.889}, "sites": [["La", "4c", 0, 0.0759, 0.25], ["La", "4c", 0, 0.4177, 0.25], ["La", "8d", 0.25, 0.25, 0], ["Ge", "4c", 0, 0.8855, 0.25], ["Sb", "4c", 0, 0.6086, 0.25], ["N", "4c", 0, 0.2252, 0.25]], "relaxed_in": "r²SCAN+rVV10", "starting_structure": "a calculated one from the Alexandria database"}, "ground_state": {"method": "r²SCAN+rVV10", "program": "dft", "energy_above_hull_meV_per_atom": 76, "magnetic_order": "ferromagnetic"}, "notes_on_the_results": {"notes": ["The plasma frequency is 2.58 eV along c, 2.52 along a and 1.54 along b, with a root mean square of 2.26.", "The resistivity times λ is 26.6 × 10⁻¹⁶ Ω m² along c, 28.4 along a and 64.7 along b, with a harmonic mean of 34.0.", "The mean plasma frequency is 1.67 eV for the majority spin and 1.53 eV for the minority spin, which add in squares. In these sums the two spins have 0.31 and 0.22 states per eV and atom, with root-mean-square velocities of 3.14 and 3.40 × 10⁵ m/s. With one relaxation time, the current's spin polarisation is 9%, in favour of the majority spin.", "The remaining notes are on the crystal's structure and ground state.", "Started from a learned potential's guess instead, DFT relaxes the crystal into another form, with space group Cmcm and 28.53 Å³ per atom, which is 3 meV per atom lower."]}, "run_times": {"this_property": ["r²SCAN+rVV10 single point with band energies, 5 runs (14 atoms, 240 k-points, spin-polarised): from 29 s (bands at 42 k-points) to 91 s (bands at 320 k-points) on 16 vCPUs (AMD EPYC), summing to 5.4 min.", "BoltzTraP2, band interpolation and Boltzmann transport, 3 runs (14 atoms, 15 bands): from 3 s (42 irreducible k-points) to 5 s (240 irreducible k-points) on 4 vCPUs (AMD EPYC), summing to 11 s.", "Together these used 88 vCPU-minutes."]}}